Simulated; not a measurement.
{"formula": "InGa3O6", "space_group": "P-1", "property": "point defect", "of": {"defect": "Dy on In's site"}, "method": {"name": "r²SCAN supercell at one k-point, searched from several starting structures in PBEsol, corrected for its size, and set against HSE06's band edges, with the 4f electrons of Dy held in the core, as many as Dy³⁺ has", "program": "VASP 6.6.1, with our DFT code for the band edges and the permittivity, and pydefect 0.10.1 for the correction", "known_error": "This sort of defect wasn't checked systematically, but donors' levels deeper than 0.1 eV were 0.4 eV from measured ones on average, and anion vacancies' 0.6 eV; any level at which the 4f shell of Dy gains or loses an electron is missing, and so is any charge that needs one, and localised holes were up to 0.8 eV too deep; formation energies were 0.5 eV off for Schottky and Frenkel pairs, nearly all in halides, and a like calculation of neutral oxygen vacancies was 0.8 eV off."}, "notes": ["Charges from +2 to −2 were calculated, in a supercell of 80 atoms whose images lie 9.7 Å apart. There, at one mean-value k-point, away from Γ, VASP relaxed 15 defect structures with PBEsol, and then, with r²SCAN, the best at each charge that the defect held. A relaxation stops, often at its first step in the second functional, once it is predicted to gain under 4 meV more in the first or 8 meV in the second, and that gain is counted. One that runs out of steps may have up to 50 meV left. The size correction (after Kumagai and Oba) uses a static permittivity of 9.4 to 12.1 by axis.", "The 4f electrons of Dy are held in the core, so any band edge, level or trapping that they would bring is left out.", "O₂ is taken as no richer than at 1000 K and 1 bar, and all else is at 0 K.", "An electron that might trap itself beside it wasn't sought. Only the nearest neighbours are listed, so longer bonds may be left out. HSE06 often makes so wide a gap too narrow, by a few tenths of an eV or, in the widest, by over 2 eV, so levels may lie further from one edge or both than is given, and one just inside the true gap may be missed. The edges' error also passes into the formation energies of charged states, and of those with a shallow or localised carrier.", "The remaining notes are on the crystal's structure and ground state.", "The gap in r²SCAN is typically 20 to 30% too narrow, by our tests."], "caution": "Some of these results are doubtful; see the notes after them.", "values": {"host_band_gap_eV": 3.76, "stable_charges": [1, 0], "transition_levels": [{"charges": "+1/0", "above_valence_band_eV": 0.76, "below_conduction_band_eV": 3.0, "kind": "hole localised at the defect"}], "formation_energy_with_fermi_level_at_valence_band_top_eV": {"+1": 0.09, "0": 0.85}, "formation_energy_with_fermi_level_in_mid_gap_eV": 0.85, "growth_for_these_energies": {"favours_the_defect": "most", "chemical_potentials_from_elements_at_0_K_eV": {"Dy": -5.61, "In": -0.01}, "in_equilibrium_with": ["the phases into which the crystal would decompose, in its place", "solid Ga₂O₃ from the Materials Project", "solid Dy₃Ga₅O₁₂ from the Materials Project"]}, "unpaired_electrons_outside_4f_shells": {"+1": 1, "0": 0}, "capture_of_a_carrier": {"charge_before": 1, "captures": "electron", "zero_phonon_line_eV": 3.0, "relaxation_energy_eV": 1.15, "mean_phonon_energy_meV": 54, "huang_rhys_factor": 21.3, "classical_barrier_to_nonradiative_capture_eV": 0.74, "emission_peak_if_radiative_eV": 1.85, "emission_width_at_300_K_eV": 0.67}}, "structure": {"cell": {"a": 6.289, "b": 6.498, "c": 6.677, "alpha": 72, "beta": 61.95, "gamma": 75.79}, "sites": [["In", "2i", 0.0768, 0.3118, 0.195], ["Ga", "2i", 0.1081, 0.1729, 0.7089], ["Ga", "2i", 0.4052, 0.8117, 0.2941], ["Ga", "2i", 0.4222, 0.6883, 0.8169], ["O", "2i", 0.0628, 0.6664, 0.0614], ["O", "2i", 0.1295, 0.9665, 0.2635], ["O", "2i", 0.2392, 0.3233, 0.4042], ["O", "2i", 0.3013, 0.6778, 0.6035], ["O", "2i", 0.3683, 0.0101, 0.7688], ["O", "2i", 0.4555, 0.3527, 0.9321]], "relaxed_in": "r²SCAN", "starting_structure": "an ordered model of a disordered alloy, made by putting other elements into a structure from the Materials Project or the Crystallography Open Database and relaxing it with the learned potential PET-OMat"}, "ground_state": {"method": "r²SCAN", "program": "our DFT code", "energy_above_hull_meV_per_atom": 12, "magnetic_order": "none"}, "notes_on_the_results": {"notes": ["Aligned by the mean electrostatic potential, HSE06's valence-band top lies 0.84 eV below r²SCAN's, and its conduction-band bottom 0.29 eV above r²SCAN's, whose gap is 2.63 eV with the supercell's settings. Unless it is said below, a deep level stays put while those edges move, so its depth changes by that edge's shift.", "At the level (+1/0) the hole is localised on a pair of O that were 2.85 Å apart. Its energy is taken from the orbital that it empties, in the distorted cell with that orbital filled, since r²SCAN would spread it out, and moves with the valence-band top from r²SCAN to HSE06.", "At a charge of 0, it has 6 O at 2.17 to 2.35 Å, where In had 6 O at 2.11 to 2.22 Å. At a charge of +1 the defect has the localised hole. It is shared by two O, which close from 2.85 to 2.41 Å and hold 45% and 39% of its orbital.", "These energies put the crystal 12 meV per atom above its competing phases of other formulas, which is within the functional's error, so it is taken as level with them, which narrows the chemical potentials' range or fixes them.", "At a charge of +1 the defect can capture an electron from the conduction-band bottom, which frees 3.00 eV. The atoms then move, by 2.5 amu^½ Å in mass-weighted distance, and give 1.15 eV to phonons, so the emission peaks at 1.85 eV. Of that relaxation, 0.32 eV is the correction for the cell's size, mostly for the ions' polarisation beyond it. The motion and its forces are only those within the cell. By the forces that set off that motion, the phonons' mean energy is 54 meV, and so the Huang–Rhys factor is 21. That makes the band 0.59 eV wide at half its height in the cold, and 0.67 eV at 300 K. The two states' parabolas cross 0.74 eV up, which is the classical barrier to capture without light. Any error in HSE06's gap passes into these energies. Stiff modes rule the phonons' mean energy, so the Huang–Rhys factor is a lower bound. This isn't the light of a transition within Dy's own d or f shells, which wasn't calculated. In our tests in GaN, this method's emission peaks were 0.15 to 0.9 eV too low.", "By this method a hole also traps itself in the perfect crystal, by 0.55 eV, so no more than the rest of its depth binds it to the defect.", "With the Fermi level at the valence-band top, the formation energy is 1.72 eV at a charge of +2. By these runs that charge is never stable, and in a larger cell the defect may not keep it."]}, "run_times": {"this_property": ["Our DFT code, r²SCAN single point (20 atoms, 48 k-points): 10 s on 4 vCPUs (AMD EPYC).", "Our DFT code, HSE06 single point with band energies (20 atoms, 48 k-points, bands at 3 k-points): 2.9 min on 16 vCPUs (AMD EPYC).", "Our DFT code, r²SCAN single point with band energies (20 atoms, 100 k-points, bands at 4 k-points): 9 s on 16 vCPUs (AMD EPYC).", "Our DFT code, r²SCAN DFPT Γ-point phonons, permittivity and Born charges with their ground state (20 atoms, 80 k-points, 80-point k-mesh for the density and further k-points of its own for the field's response): 2.5 min on 16 vCPUs (AMD EPYC).", "pydefect, finite-size charge corrections, 19 runs: 2 to 5 s each on 4 vCPUs (AMD EPYC), summing to 50 s.", "Its runs, timed or not, include those on the perfect crystal, and any on an element, but not those behind its hull of competing phases."]}}